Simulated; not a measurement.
{"formula": "ZrP2", "space_group": "P4/nmm", "property": "optical response and colour of a metal", "method": {"name": "r²SCAN", "program": "dft", "known_error": "In our tests on 21 metals, its reflectance near 633 nm missed the measured one by 4 percentage points in the median, but by 19 to 28 in copper, TiN and AuAl₂, and in an earlier test by 38 in VN."}, "notes": ["The spectrum is that of independent particles, without local fields or spin–orbit coupling. The free electrons' damping isn't calculated, but taken as 0.1 eV. The transitions between bands are smeared by 0.1 eV, and their lifetimes, which would smooth peaks and dips, are left out.", "A reflectance is a flat surface's at normal incidence, and the colour is that of its mirror reflection in daylight. They and ε are means over polarisations. The film is free-standing and has that mean ε, and the sunlight is AM1.5G. The sphere is far smaller than the wavelength, and a value for a range is a mean over photon energy.", "The lowest plasmon is taken as the first energy at which ε₁ rises through zero with an ε₂ under 2, or under 5 if that zero is sharp. The strongest peak of energy loss can lie far higher. Over 8 eV ε₁ often grazes zero, so the plasmon can be many eV wide, and another zero could have counted. Its energy hasn't been tested against measurement."], "values": {"unscreened_plasma_energy_of_free_electrons_eV": 5.14, "least_unscreened_plasma_energy_over_polarisations_eV": 2.1, "polarisation_of_plasmon_and_onset": "across c", "lowest_plasmon_eV": 19.41, "interband_onset_eV": null, "reflectance_percent": {"450 nm": 51, "550 nm": 57, "633 nm": 51, "650 nm": 50}, "permittivity_at_633_nm": {"ε1": 14, "ε2": 22}, "interband_ε2": {"0.5 eV": 30, "0.75 eV": 17, "1 eV": 12, "1.25 eV": 10, "1.5 eV": 13, "2 eV": 24, "3 eV": 17, "5 eV": 15}, "colour_CIELAB": {"L*": 79, "a*": -5, "b*": 4, "C*": 6}, "sunlight_absorbed_by_an_opaque_piece_percent": 46, "daylight_through_a_10_nm_film_percent": 17, "width_of_hyperbolic_range_eV": 0.32, "absorption_of_a_small_sphere_in_water_um2_per_um3": {"400 to 700 nm": 11, "700 to 1350 nm": 5.2}, "mean_interband_ε2_from_800_to_2500_nm": 15}, "structure": {"origin_choice": 2, "cell": {"a": 3.567, "c": 7.968}, "sites": [["Zr", "2c", 0.25, 0.25, 0.2671], ["P", "2a", 0.75, 0.25, 0], ["P", "2c", 0.25, 0.25, 0.6163]], "relaxed_in": "r²SCAN", "starting_structure": "a calculated one from the Alexandria database"}, "ground_state": {"method": "r²SCAN", "program": "dft", "energy_above_hull_meV_per_atom": 39, "magnetic_order": "none"}, "notes_on_the_results": {"notes": ["The free electrons' plasma energy is 5.14 eV (6.1 across c and 2.1 along c). The plasmon is given for light polarised across c, where the crystal conducts best. That polarisation's ε₁ first rises through zero at 1.32 eV, but with an ε₂ of 13 that is too damped to count as a plasmon. The lowest zero that is sharp, or has little loss, is the plasmon at 19.41 eV.", "Up to 8 eV, the mean ε₂ of the transitions between bands has local peaks of 28 at 2.2 eV and 18 at 4.4 eV. For light polarised across c, the ε₂ of the transitions between bands is already over 1 at 0.3 eV, the lowest energy that is looked at, so no onset is given. A clear window, in which it stays under 1 just above the plasmon, is looked for only where the plasmon lies under 5 eV.", "At 633 nm, depending on the polarisation, it reflects 53% across c and 47% along c, a contrast of 6 points.", "Between 0.5 and 5 eV, a small sphere of it in water absorbs with its most prominent peak at 1.28 eV, where its cross-section for each volume is 7.8 μm² per μm³ and ε is −2.5 + 13i for the polarisation that absorbs most. By 5 eV that cross-section has risen further, to 37. The sphere's plasmon needs ε₁ near −3.5 and a small ε₂.", "From 0.73 eV to 1.05 eV the crystal is hyperbolic: ε₁ is negative for one polarisation and positive for another, and in both larger in size than ε₂. The loss matters least at 0.89 eV, where ε is −32 + 20i across c and 14 + 8.4i along c. Its lower end is set by the positive ε₁, and just beyond it ε is 9.7 + 9.9i along c. Its upper end is set by the negative ε₁, and just beyond it ε is −16 + 16i across c.", "The remaining notes are on the crystal's structure and ground state.", "The crystal lies 39 meV per atom above another structure of this formula, a measured one (COD 8104001) in space group Pnma."]}, "run_times": {"this_property": ["r²SCAN single point with independent-particle optics (6 atoms, 576 k-points, 64 bands, k·p interpolation between the k-points): 19 s on 4 vCPUs (AMD EPYC)."]}}